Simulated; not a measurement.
{"formula": "Ti3GeC", "space_group": "Cmcm", "property": "plasma frequency and Fermi velocity", "method": {"name": "r²SCAN", "program": "The DFT code and BoltzTraP2 26.3.1", "known_error": "In our tests on 28 metals, its plasma frequencies missed the measured ones by 13% in the median and were mostly too high, most of all in the magnets Fe and FeSn, at 1.7 and 2.6 times the measured."}, "notes": ["BoltzTraP2 interpolated the bands from 264 irreducible k-points. The sums over the Fermi surface are at 300 K, without spin–orbit coupling. The plasma frequency is Drude's, unscreened. All electrons are taken to have one mean free path λ, which isn't calculated. Correlations that make electrons heavier are left out."], "structure": {"cell": {"a": 3.187, "b": 10.52, "c": 8.26}, "sites": [["Ti", "4c", 0, 0.0466, 0.25], ["Ti", "8f", 0, 0.3718, 0.0457], ["Ge", "4c", 0, 0.7484, 0.25], ["C", "4a", 0, 0, 0]], "relaxed_in": "r²SCAN", "starting_structure": "a calculated one from the Alexandria database"}, "values": {"plasma_frequency_eV": 3.79, "rms_fermi_velocity_1e5_m_per_s": 3.52, "resistivity_times_mean_free_path_1e-16_ohm_m2": 12.8, "lowest_plasma_frequency_eV": 2.71, "highest_plasma_frequency_eV": 5.1, "resistivity_times_mean_free_path_along_best_axis_1e-16_ohm_m2": 7.27, "resistivity_times_mean_free_path_along_worst_axis_1e-16_ohm_m2": 23.7}, "ground_state": {"method": "r²SCAN", "program": "dft", "energy_above_hull_meV_per_atom": 0, "magnetic_order": "none"}, "notes_on_the_results": {"notes": ["The plasma frequency is 5.10 eV along a, 3.13 along c and 2.71 along b, with a root mean square of 3.79. On their own k-mesh, these sums have 0.61 states per eV and atom at the Fermi level.", "The resistivity times λ is 7.27 × 10⁻¹⁶ Ω m² along a, 18.0 along c and 23.7 along b, with a harmonic mean of 12.8."]}, "run_times": {"this_property": ["r²SCAN single point with band energies, 3 runs (10 atoms, 320 k-points): from 8 s (bands at 114 k-points) to 12 s (bands at 320 k-points) on 16 vCPUs (AMD EPYC), summing to 32 s.", "BoltzTraP2, band interpolation and Boltzmann transport, 2 runs (10 atoms, 7 bands): 3 s (114 irreducible k-points) and 4 s (264 irreducible k-points) on 4 vCPUs (Intel Xeon).", "Together these used 9.0 vCPU-minutes."]}}